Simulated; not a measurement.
{"material": "amorphous Si₆₅Ca₂₄Al₁₁ oxynitride with 37% N", "nominal_atomic_percent": {"Al": 4.51, "Ca": 9.84, "N": 21.83, "O": 37.17, "Si": 26.65}, "how_its_cells_were_made": "The learned potential PET-MAD-S 1.6 cooled 6 melts of about 100 atoms (starting temperature 3800 to 4300 K) at 84 to 94 K/ps, with its pressure corrected to DFT's, to 45% of their starting temperature, and then to 300 K in a few ps. VASP, in r²SCAN+rVV10 without spin, then relaxed each glass's atoms and volume at 0 K. Springs kept the hot anions from pairing. So fast a quench leaves more disorder than a real glass has, and the composition may really crystallise or unmix.", "cell": "Number 3 of 6. One cell's values scatter about the glass's.", "atoms_in_the_cell": {"Al": 4, "Ca": 10, "N": 22, "O": 37, "Si": 27}, "structure": {"method": "A learned potential's quench, last relaxed in r²SCAN+rVV10 by our DFT code.", "cubic_cell_side_angstrom": 10.798, "positions_angstrom": {"Al": [[9.36, 8.9, 3.95], [7.83, 5.82, 0.65], [7.84, 6.43, 3.65], [4.94, 8.34, 10.63]], "Ca": [[9.55, 1.02, 9.45], [1.59, 6.26, 4.81], [5.98, 3.22, 10.51], [4.17, 0.31, 2.19], [10.47, 4.17, 1.78], [2.72, 8.25, 7.29], [0.18, 3.06, 6.98], [7.28, 3.87, 6.78], [1.57, 8.9, 0.13], [3.96, 2.48, 7.03]], "N": [[4.41, 5.21, 3.2], [0.88, 6.41, 1.24], [0.18, 7.95, 3.59], [5.46, 10.48, 8.56], [6.15, 9.35, 0.87], [4.9, 7.8, 8.81], [3.94, 0.17, 4.63], [8.01, 0.59, 7.51], [9.0, 6.21, 2.18], [2.86, 8.3, 4.75], [2.27, 5.93, 9.66], [7.36, 8.26, 7.62], [7.47, 1.73, 4.93], [1.66, 4.36, 3.41], [9.91, 1.35, 5.23], [6.69, 0.85, 2.13], [6.46, 5.66, 7.84], [4.28, 6.88, 0.81], [1.14, 10.41, 4.54], [10.72, 4.53, 10.2], [1.03, 6.22, 7.16], [9.09, 5.87, 8.26]], "O": [[0.08, 7.27, 9.53], [0.58, 1.91, 3.07], [5.35, 9.19, 3.56], [8.5, 7.46, 5.0], [2.27, 9.46, 2.25], [2.23, 3.78, 7.68], [3.71, 9.64, 10.51], [7.97, 8.91, 2.94], [0.49, 1.16, 8.12], [9.97, 8.14, 7.09], [2.98, 0.98, 9.07], [4.66, 5.06, 9.63], [8.12, 4.34, 10.48], [8.69, 9.79, 5.48], [2.06, 2.08, 5.22], [5.0, 8.92, 6.28], [7.48, 6.98, 10.17], [9.38, 3.97, 5.41], [9.14, 3.14, 8.38], [6.34, 7.13, 2.65], [6.31, 5.1, 1.25], [3.23, 2.56, 2.8], [5.04, 3.8, 5.63], [6.91, 5.2, 4.44], [5.95, 2.38, 8.21], [4.78, 1.2, 0.08], [3.66, 5.97, 7.36], [8.63, 2.79, 2.99], [1.55, 9.51, 8.73], [2.54, 0.07, 6.84], [5.94, 3.11, 3.2], [0.28, 0.13, 0.41], [10.17, 8.59, 1.17], [3.24, 4.37, 0.92], [9.88, 10.53, 2.93], [8.6, 10.53, 0.56], [7.17, 1.05, 10.07]], "Si": [[1.85, 2.72, 3.71], [1.68, 8.98, 3.66], [9.98, 10.18, 1.26], [7.08, 1.98, 3.23], [10.79, 0.66, 3.96], [3.16, 4.25, 2.54], [10.46, 7.2, 2.05], [3.54, 5.63, 10.7], [6.46, 8.82, 2.46], [9.3, 4.44, 9.32], [0.71, 5.99, 10.42], [4.23, 0.19, 9.77], [7.0, 0.09, 0.69], [1.74, 0.22, 8.28], [8.41, 0.63, 5.92], [4.28, 9.31, 4.81], [10.48, 6.85, 7.98], [8.96, 2.68, 4.61], [5.55, 4.33, 4.23], [5.24, 6.08, 1.96], [8.52, 8.36, 6.41], [6.67, 0.94, 8.45], [2.46, 0.42, 5.27], [2.23, 5.35, 8.0], [5.73, 8.91, 7.79], [7.58, 6.69, 8.55], [4.98, 6.11, 8.35]]}}, "density": {"method": "The volume that VASP's r²SCAN+rVV10 gave after the learned potential's quench.", "known_error": "It was 4% from the measured density (root mean square) in 45 oxide glasses and dense films.", "g_per_cm3": 2.86}, "thermal_conductivity": {"method": "Calculated by the harmonic theory of Allen and Feldman, in r²SCAN+rVV10 without spin, by our plane-wave PAW DFT code. That relaxed the cell's atoms again at its volume, to 0.003 eV/Å, and found its force constants by perturbation theory, at 500 eV and Γ. They were interpolated to 4×4×4 wavevectors, with the long-ranged forces of the Born charges. A mode's diffusivity sums its couplings to the others by the heat flux, and we gave that sum's delta function a Gaussian's standard deviation of 1.5 meV, which is four spacings of the lower half of the modes. The modes have Bose–Einstein statistics, and the structure is frozen at every temperature. Anharmonicity, the long free paths of sound waves, any electrons' heat and a film's interfaces are left out.", "known_error": "It usually reads low, and it failed its check on films. For about 55 bulk oxide glasses at room temperature, it gave a median 0.8 of the measured value, and 0.65 to 1.1 for eight in ten. About a quarter of those were measured as diffusivities, which we multiplied by our own heat capacities. For 19 oxide and nitride films the median was 0.8 too, but that range was 0.5 to 1.6, and it predicted the changes between one laboratory's films no better than assuming none. In–Zn and In–Ga–Zn oxides read 0.45 to 0.75, and no oxide of Hf or Zr could be checked. Other temperatures are nearly unchecked, and the cold values can be much lower still, as Si₃N₄'s was at 100 K.", "at_300_k_w_per_m_k": 0.941, "along_x_y_and_z_at_300_k_w_per_m_k": [1.03, 0.783, 1.01], "by_temperature_w_per_m_k": {"100 K": 0.435, "150 K": 0.631, "200 K": 0.769, "250 K": 0.868, "300 K": 0.941, "400 K": 1.04, "500 K": 1.1, "600 K": 1.14}}, "dielectric_response": {"method": "Perturbation theory in r²SCAN+rVV10 by our DFT code, on a shifted 2×2×2 mesh, with the ions' part from the harmonic modes at Γ. One soft mode can dominate that part in a cell.", "known_error": "These weren't themselves checked against measurements. In 356 oxide cells both constants were a median 2% above those of a method in VASP, whose static constant erred by about 25% against measured oxides. That one was 1.6 to 1.8 times too high for five of nine films with much La or Zr, and only 0.4 to 0.6 of the four highest measured constants, those of Nb₂O₅, SrTa₂O₆, LaLuO₃ and a bismuth borate.", "electronic_dielectric_constant": 3.09, "static_dielectric_constant": 8.37, "mean_born_charges_e": {"Al": 2.8, "Ca": 2.41, "N": -2.19, "O": -1.89, "Si": 3.07}}, "run_times": ["r²SCAN+rVV10 relaxation, perturbation theory with a field and Allen–Feldman sums in our DFT code (100 atoms): 304 s on 16 vCPUs (AMD EPYC)."]}